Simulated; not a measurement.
{"formula": "Pd6Pt2Cu", "space_group": "C2/m", "property": "Bader charges", "method": {"name": "r²SCAN, with Bader's analysis of the density", "program": "our DFT code", "known_error": "In our tests on over 100 crystals, our DFT code's and VASP's mean charges of an element differed by 0.01 e in the median, and by about 0.3 e at most, in perchlorates, where our DFT code's match a calculation with all the electrons."}, "notes": ["Sites are numbered by element in the order of the structure's list, and are given only where an element's atoms differ by 0.05 e or more.", "A Bader charge is not an oxidation state: in a salt it's usually smaller, and in an alloy it also counts how the atoms share the space.", "Our own script averages the atoms' charges, and gives any maximum of the density on a bond between two like atoms of a non-metal or metalloid to those atoms.", "Electrons between the atoms, as in an electride, count as an atom's unless the density has a maximum there.", "The values leave out spin–orbit coupling."], "values": {"mean_charges_e": {"Pd": 0.0, "Pt": -0.14, "Cu": 0.3}, "charges_of_unlike_sites_e": {"Pd1": 0.05, "Pd2": -0.07, "Pd3": 0.01}, "mean_basin_volumes_Å3": {"Pd": 14.8, "Pt": 16.4, "Cu": 11.4}}, "structure": {"cell": {"a": 7.232, "b": 4.594, "c": 8.102, "beta": 97.93}, "sites": [["Pd", "4i", 0.0016, 0, 0.3271], ["Pd", "4i", 0.3323, 0, 0.8951], ["Pd", "4i", 0.3335, 0, 0.2208], ["Pt", "4i", 0.3319, 0, 0.5574], ["Cu", "2a", 0, 0, 0]], "relaxed_in": "r²SCAN", "starting_structure": "a calculated one from the Alexandria database"}, "ground_state": {"method": "r²SCAN", "program": "our DFT code", "energy_above_hull_meV_per_atom": 74, "magnetic_order": "none"}, "run_times": {"this_property": ["Our DFT code, r²SCAN single point with Bader charges (9 atoms, 720 k-points): 14 s on 16 vCPUs (AMD EPYC)."]}}